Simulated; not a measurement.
{"formula": "Ge2Nb2O7", "space_group": "P2_1", "property": "orbital make-up of the electronic states", "method": {"name": "r²SCAN, with Löwdin's projections of the states", "program": "our DFT code", "known_error": "In our tests on 61 crystals, our DFT code and VASP agreed within 0.05 eV on a centre and 1 point on a share nine times in ten, but another choice of orbitals often changes a share by 10 to 60% of itself, and typically moves a centre by 0.1 eV, or by 0.3 for an early metal's d and 0.7 for a metal's p."}, "notes": ["Our DFT code projects the states on free atoms' orbitals, made orthogonal by Löwdin's method, and our own script averages over energy, so counts and shares are approximate.", "A shell's centre is the mean energy of the middle 80% of its filled states, over all its element's atoms, and its marks are the means around their 10% and 90% points. Its count includes its share of the bonds, so a formally empty shell has one too.", "What a shell has below the lowest energy that is counted, as in the 2s bands of N, O and F, is left out, so its count can be short.", "Energies are from the valence-band top, and states are counted down to −12 eV, or −17 for Ge 4s. A shell may have gaps between its marks, so its centre is a mean and needn't be a level. Weight in a distant band can pull a mark far out, and the centre too.", "The shares of the highest filled and the lowest empty state are means over any states that are degenerate with them. Those within 0.3 eV can differ, since a flatter band nearby can outweigh that state.", "The rest of the states lies in shells that aren't named, such as most elements' outer s, or in no orbital, as between the atoms. Most metals' empty p shells aren't projected on, so their neighbours' counts and shares take in part of that weight.", "The remaining notes are on the crystal's structure and ground state.", "The gap in r²SCAN is typically 20 to 30% too narrow, by our tests."], "values": {"filled_shells": {"Ge 4s": {"electrons_per_atom": 1.6, "centre_eV": -4.4, "lower_mark_eV": -8.2, "upper_mark_eV": -0.4}, "Ge 4p": {"electrons_per_atom": 1.1, "centre_eV": -3.34, "lower_mark_eV": -6.0, "upper_mark_eV": -0.4}, "Nb 4d": {"electrons_per_atom": 2.5, "centre_eV": -4.83, "lower_mark_eV": -6.7, "upper_mark_eV": -2.6}, "O 2p": {"electrons_per_atom": 4.8, "centre_eV": -3.72, "lower_mark_eV": -6.4, "upper_mark_eV": -1.8}}, "shares_within_0.3_eV_of_the_valence_band_top_percent": {"O 2p": 40, "Ge 4s": 34, "Ge 4p": 19, "Nb 4d": 5, "the rest": 2}, "shares_within_0.3_eV_of_the_conduction_band_bottom_percent": {"Nb 4d": 78, "O 2p": 15, "Ge 4p": 4, "the rest": 3}, "shares_of_the_highest_filled_state_percent": {"O 2p": 42, "Ge 4s": 32, "Ge 4p": 19, "Nb 4d": 4, "the rest": 1}, "shares_of_the_lowest_empty_state_percent": {"Nb 4d": 80, "O 2p": 16, "Ge 4p": 2, "the rest": 2}}, "structure": {"cell": {"a": 7.908, "b": 5.698, "c": 13.452, "beta": 95.82}, "sites": [["Ge", "2a", 0.0774, 0, 0.0715], ["Ge", "2a", 0.1923, 0.6102, 0.3586], ["Ge", "2a", 0.3247, 0.1286, 0.5958], ["Ge", "2a", 0.3538, 0.5101, 0.9293], ["Nb", "2a", 0.0302, 0.5525, 0.6111], ["Nb", "2a", 0.088, 0.0291, 0.8146], ["Nb", "2a", 0.4249, 0.5402, 0.1739], ["Nb", "2a", 0.4659, 0.0509, 0.3753], ["O", "2a", 0.0007, 0.2704, 0.487], ["O", "2a", 0.0365, 0.7366, 0.7253], ["O", "2a", 0.0373, 0.2161, 0.6887], ["O", "2a", 0.0429, 0.8585, 0.9389], ["O", "2a", 0.117, 0.3212, 0.8929], ["O", "2a", 0.1957, 0.5865, 0.21], ["O", "2a", 0.2236, 0.9557, 0.3818], ["O", "2a", 0.276, 0.4787, 0.6078], ["O", "2a", 0.3141, 0.9937, 0.8087], ["O", "2a", 0.3675, 0.3721, 0.0581], ["O", "2a", 0.4493, 0.2485, 0.2711], ["O", "2a", 0.4638, 0.2357, 0.4909], ["O", "2a", 0.4762, 0.8125, 0.1086], ["O", "2a", 0.4804, 0.725, 0.3167]], "relaxed_in": "r²SCAN", "starting_structure": "a calculated one from the Alexandria database"}, "ground_state": {"method": "r²SCAN", "program": "our DFT code", "energy_above_hull_meV_per_atom": 125, "magnetic_order": "none"}, "run_times": {"this_property": ["Our DFT code, r²SCAN single point with density of states (44 atoms, 60 k-points, 350-point k-mesh for the density of states): 4.8 min on 16 vCPUs (AMD EPYC)."]}}